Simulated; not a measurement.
{"formula": "Cs2K3NiAs2", "space_group": "P6_3/mmc", "property": "refractive index and optical absorption", "method": {"name": "r²SCAN+rVV10 by independent particles, moved to HSE06's gap, without excitons, local fields, phonons or spin–orbit coupling", "program": "dft", "known_error": "We have no test on magnets, and in our tests on 54 other crystals with direct gaps over 1.2 eV, it missed the refractive index measured below the gap by 3% on average."}, "notes": ["HSE06 can open a false gap in a magnetic chalcogenide, pnictide or intermetallic compound of V, Cr, Fe, Co or Ni that is really a metal, or make a real gap far too wide: in one of our tests three times the measured one.", "The onsets share the error of HSE06's gap. In our tests on 44 magnetic insulators of 3d metals, HSE06 missed the measured gap, mostly an edge of absorption, by 0.7 eV on average, and was usually too wide.", "The remaining notes are on the crystal's structure and ground state.", "r²SCAN+rVV10 can choose the wrong magnetic order, or give one to a crystal that really has none."], "caution": "Some of these results are doubtful; see the notes after them.", "structure": {"cell": {"a": 5.749, "c": 20.003}, "sites": [["Cs", "4f", "1/3", "2/3", 0.0514], ["K", "2c", "1/3", "2/3", 0.25], ["K", "4e", 0, 0, 0.1592], ["Ni", "2d", "1/3", "2/3", 0.75], ["As", "4f", "1/3", "2/3", 0.6365]], "relaxed_in": "r²SCAN+rVV10", "starting_structure": "a calculated one, made by putting other elements into a structure from the Materials Project or the Crystallography Open Database and relaxing it with the learned potential PET-OMat"}, "values": {"refractive_index_at_long_wavelengths": 2.59, "electronic_permittivity": 6.76, "refractive_index_at_589_nm": 2.41, "refractive_index_at_589_nm_by_polarisation": {"across c": 2.26, "along c": 2.7}, "birefringence_at_long_wavelengths": 0.559, "birefringence_at_589_nm": 0.452, "abbe_number": null, "onset_of_direct_absorption_at_1_per_μm_eV": 0.88, "onset_above_band_gap_eV": 0.17, "onset_of_direct_absorption_at_10_per_μm_eV": 1.57, "direct_absorption_at_589_nm_per_μm": 11, "efficiency_of_an_ideal_solar_cell_0.5_μm_thick_by_direct_absorption_percent": 20.4}, "ground_state": {"method": "r²SCAN+rVV10", "program": "dft", "energy_above_hull_meV_per_atom": 49, "magnetic_order": "antiferromagnetic", "kind_of_order_is_decided_in_this_method": false}, "notes_on_the_results": {"notes": ["Every transition is moved up by 0.66 eV, which makes the least direct gap 0.88 eV, as in HSE06. The band gap in HSE06 is 0.71 eV, and without phonons nothing is absorbed between the two.", "The transition across r²SCAN+rVV10's least direct gap, at Γ, is forbidden or nearly so: its Kane energy 2|p|²/m is under 0.01 eV. The first transition at that point whose mean Kane energy is 1 eV or more lies 1.49 eV higher.", "Some polarisation reaches 1 per μm at 0.88 eV, and at 1.04 eV all of them do, a spread of 0.15 eV. By axis, it is first reached at 0.88 eV across c and 1.04 eV along c.", "Up to 8 eV, the mean ε₂, smoothed by 0.1 eV, has 5 peaks, of which the lowest in energy and the most prominent are 2.1 at 1.0 eV, 4.1 at 1.6 eV, 5.5 at 2.6 eV and 7.6 at 4.7 eV.", "Light of 589 nm lies above the direct gap, so the index there is the real part of a complex one, which we haven't tested and which can change fast with the wavelength. The mean index rises by 0.2551 from 656 to 486 nm, for an Abbe number of 5.5, which doesn't count, since the crystal absorbs at or near those wavelengths.", "The mean indices, the absorption, its onsets and the efficiency are from n and k averaged over the three principal polarisations, whose permittivities are the eigenvalues of the complex tensor. The electronic permittivity is the mean of those eigenvalues in the static limit, and so needn't be the mean index squared. At 589 nm the three polarisations have indices of 2.25, 2.27 and 2.70, and coefficients 4πk/λ of 9.0, 5.2 and 18 per μm. The calculated state has less symmetry than the space group, so the principal polarisations aren't those that the space group singles out, and this spectrum is that of one domain. A figure across c is from ε averaged over that plane. The onsets that are given for single polarisations are for linear ones, which needn't be these. Where the polarisations differ much, a real film or powder can be far from their mean, depending on its grains' size and orientation.", "Sunlight (AM1.5G) offers 60.1 mA/cm² above the band gap of 0.71 eV, of which a film 500 nm thick on a mirror, with no reflection at its front, absorbs 51.5 by direct transitions. With only the radiative loss of a perfect absorber with that gap, a film's efficiency would be 20.4%. That is as uncertain as the absorption near the edge.", "The shift exceeds the gap that it corrects, so the strength of the absorption near the edge is uncertain. Where that absorption is strong, the index is uncertain too, even at long wavelengths. A first run for the transitions at the least direct gap, which isn't listed, settled in another electronic state. It was repeated from the ground state's saved density, and its time includes finding that density again. That density is from an SCF without the optical output, with a smearing of 0.1 eV, starting moments of up to 0.80 μB (the ground state's reach 0.78) and the setting algorithm: direct_min, after 3 other starts had missed the state. The listed iterations are the optical run's alone. In a magnet one shift for all transitions is crude, and those within an ion's own shell, which colour many such crystals, are missing. Its magnetic order, with its orbitals, has less symmetry than the given structure, and so adds to any difference between polarisations. Domains, or warmth, would average that part out.", "The order of its spins splits polarisations that the given structure makes alike, so the spread of the onsets is unsure, and the birefringence may owe something to that order.", "The remaining notes are on the crystal's structure and ground state.", "The magnetic order is undecided, since the lowest states are too close to rank with confidence.", "A distortion to a lower symmetry strains the crystal by up to 0.2% and shifts atoms by up to 0.08 Å, which is averaged out in the structure that is given.", "Calculated moments can open a gap as narrow as this crystal's in one that is really a metal, as r²SCAN's do in TaSe₂, though a real gap may also be wider."]}, "run_times": {"this_property": ["HSE06 single point with band energies, 2 runs (16 atoms, 15 k-points, spin-polarised): 1.8 min (bands at 5 k-points) and 2.4 min (bands at 7 k-points) on 16 vCPUs (Intel Xeon).", "HSE06 single point (16 atoms, 15 k-points, spin-polarised): 68 s on 16 vCPUs (Intel Xeon).", "r²SCAN+rVV10 single point with independent-particle optics (16 atoms, 168 k-points, 84-point k-mesh for the optics, 200 bands, k·p interpolation between the k-points, spin-polarised): 3.2 min on 16 vCPUs (AMD EPYC).", "r²SCAN+rVV10 single point with independent-particle optics (16 atoms, 168 k-points, 1 k-point for the optics, 32 empty bands, spin-polarised): 35 min on 16 vCPUs (Intel Xeon).", "Together these used 12 vCPU-hours."]}}